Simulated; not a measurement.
{"material": "amorphous SiO₂/largely crystalline HfO₂ with an oxide layer of 50% La and 50% Lu", "family": "dipole layers between amorphous silica and largely crystalline hafnia", "design": {"dopant": "La", "codopant": "Lu", "share": 50}, "added_cations_1e14_per_cm2": {"La": 3.63, "Lu": 3.63}, "method": "Learned potentials made this structure. NEP89 quenched the two films, and PET-MAD relaxed them, and then, with every mass set to 25 u, melted the middle of the stack at 5000 K, held it at 3200 K for 4.5 ps, cooled it to 1400 K in 9 ps and then to 100 K, and relaxed it. r²SCAN at 500 eV (PAW, Γ point, dipole correction) then relaxed it for up to 12 steps, towards 0.12 eV/Å. Atoms tagged 0 stayed where the potentials put them, and those tagged 2 moved as one body. The undoped stacks' and crystalline oxides' values were calculated beforehand in the DFT code, with the same PAW files. A threshold shift is the vacuum step of a blank, which is the same stack with a layer of HfO₂, less this stack's.", "check_against_measurements": "This method missed its check: for six elements, differences between mean shifts were 0.32 V off, where 0.25 was allowed and predicting no change gives 0.44. That supports a large change's direction, and not its size. The other quantities are unchecked. No measured shift was compared for Lu.", "limits": "There is no silicon channel, gate metal or fixed charge, and the layer was put at the interface by hand. The potentials have no explicit long-range electrostatics. PET-MAD's energies favour large dipoles more than r²SCAN's do, so it probably exaggerates differences between layers. The slab's free faces can set its gap. The melt's height is fixed by an assumed volume for each oxide, which the added thickness mostly repeats.", "note": "This is one small glass. Its step scatters from glass to glass by 0.6 to 1.2 V, depending on the layer, so only the mean of many is a prediction. A state's shares are as the DFT code divides it among the atoms, and another division would give other shares.", "zero_of_the_shifts": "The blank only adds HfO₂ to HfO₂, which should shift nothing, yet its vacuum step lies 0.26 ± 0.05 V from that of the stack with no layer, for an unknown cause. So the zero of these shifts is unsure by about that much, and those from the blank were mostly more negative than the measured ones.", "threshold_shift_of_all_cells_V": {"mean": -0.413, "standard_error": 0.068, "cells": 128, "mean_from_the_stack_with_no_layer": -0.148}, "r2SCAN": {"vacuum_step_hafnia_less_silica_eV": 0.482, "slab_gap_eV": 3.578, "highest_filled_state_shares": {"O": 0.95, "Si": 0.0, "Hf": 0.04, "La": 0.0, "Lu": 0.0}, "lowest_empty_state_shares": {"O": 0.64, "Si": 0.17, "Hf": 0.01, "La": 0.14, "Lu": 0.04}, "threshold_shift_V": -1.897, "largest_force_left_eV_per_angstrom": 1.039, "dopants": {"La": {"effective_coordination_number": 4.98, "oxygen_bond_angstrom": 2.368, "share_of_its_oxygens_on_Si": 0.22, "share_of_its_oxygens_on_Hf": 0.72}, "Lu": {"effective_coordination_number": 4.65, "oxygen_bond_angstrom": 2.175, "share_of_its_oxygens_on_Si": 0.44, "share_of_its_oxygens_on_Hf": 0.5}}, "Si_O_Si_bridges": 44, "oxygens_on_one_Si": 8, "O_O_bonds": 0}, "structure_from_the_learned_potentials": {"cell_angstrom": [10.5, 10.5, 29.0], "elements": "O O O O O Si Si O Si Si Si O Si Si O O O Si O Si Si O O Si Si Si O O O O O Si O O O O O O O O Si O O O Si O O O O O O O O Si O O O Si Si O Si Si Si O Si O Si O O O O O Hf O O O Hf O Hf O O O O O O O Hf O O O Hf Hf O O O O Hf O O O O O O Hf Hf O Hf O Hf O O Hf O O Hf Hf O O Hf O Hf O Hf O Hf O Hf O O Hf O Hf O O Hf O O O O O O O Hf Hf O La La O O O O Lu O O O Lu O Lu Lu O La O O La", "tags": "10101100000011110010110100110001001100111010000101011100101101001011011021122222121211221221222121211111111222211122211221121112221212122121121111111111111111111111", "positions_angstrom": [[9.629, 7.592, 10.376], [6.463, 9.793, 5.22], [8.248, 6.127, 12.135], [7.145, 3.904, 5.601], [5.864, 4.913, 12.358], [9.412, 0.82, 9.011], [5.062, 9.721, 6.058], [4.737, 3.018, 6.144], [2.286, 0.317, 6.138], [1.471, 7.931, 7.407], [6.609, 5.971, 8.494], [3.157, 4.156, 7.874], [1.796, 5.347, 11.947], [9.46, 6.131, 11.103], [1.285, 8.154, 9.005], [4.911, 9.133, 15.955], [5.326, 6.929, 8.119], [5.747, 4.28, 6.336], [2.666, 6.634, 12.452], [3.699, 2.698, 7.334], [0.322, 8.678, 10.184], [5.114, 3.089, 10.746], [3.79, 0.089, 5.502], [5.663, 3.331, 12.259], [8.681, 3.822, 6.169], [6.807, 9.943, 8.488], [10.177, 10.155, 9.878], [3.94, 8.654, 11.305], [4.597, 8.189, 5.949], [6.177, 4.528, 7.887], [0.676, 4.201, 8.513], [4.082, 2.09, 10.071], [8.748, 3.639, 7.789], [8.982, 10.395, 5.281], [0.288, 5.921, 11.953], [6.671, 6.095, 10.109], [1.889, 9.407, 6.85], [8.011, 6.479, 7.773], [9.796, 2.248, 9.741], [7.798, 0.657, 9.002], [2.155, 4.097, 9.185], [4.516, 2.015, 8.553], [5.095, 1.73, 15.399], [9.978, 0.842, 7.497], [9.97, 1.032, 5.882], [5.452, 10.163, 7.598], [8.366, 7.775, 5.458], [2.511, 2.671, 10.023], [2.732, 6.909, 7.155], [1.269, 8.842, 11.523], [0.962, 0.732, 5.274], [2.94, 8.897, 13.679], [4.044, 0.638, 10.775], [2.64, 8.248, 12.218], [9.45, 2.54, 5.522], [2.49, 1.681, 7.012], [6.078, 7.428, 12.555], [7.912, 9.303, 5.799], [5.047, 9.86, 11.15], [6.126, 9.519, 9.952], [9.066, 6.73, 6.513], [6.656, 6.183, 11.771], [4.341, 6.862, 6.809], [4.889, 5.607, 5.904], [3.882, 2.514, 14.663], [9.337, 5.275, 5.831], [9.717, 3.743, 9.057], [5.634, 10.194, 12.645], [0.046, 7.358, 6.843], [2.283, 5.174, 10.374], [9.251, 4.874, 10.089], [7.828, 9.237, 7.433], [9.652, 9.381, 22.24], [0.126, 9.615, 16.265], [1.656, 5.869, 19.819], [0.265, 0.631, 21.96], [6.983, 7.631, 23.331], [5.832, 2.381, 23.77], [4.392, 2.379, 22.25], [3.024, 9.373, 23.712], [10.364, 1.111, 13.84], [0.58, 5.882, 23.776], [9.41, 5.922, 20.047], [5.832, 5.884, 23.77], [8.011, 2.271, 15.552], [6.921, 2.395, 19.621], [6.984, 4.132, 23.336], [3.023, 5.876, 23.724], [1.627, 9.393, 19.886], [0.265, 4.13, 21.963], [9.649, 2.382, 22.242], [0.182, 9.404, 18.404], [2.987, 0.63, 21.765], [5.512, 4.129, 21.954], [3.024, 2.372, 23.729], [6.7, 7.596, 17.901], [9.651, 5.882, 22.239], [4.11, 2.334, 20.018], [0.58, 2.379, 23.78], [9.382, 4.093, 18.212], [6.936, 2.487, 12.656], [4.171, 9.386, 20.043], [0.144, 2.493, 16.32], [5.403, 9.292, 18.229], [0.187, 5.942, 18.371], [9.343, 7.67, 18.102], [9.528, 0.806, 15.638], [5.514, 7.628, 21.944], [4.395, 5.877, 22.249], [2.99, 7.617, 21.764], [8.271, 2.385, 23.708], [7.977, 7.642, 19.645], [6.83, 9.314, 19.838], [4.172, 5.899, 20.157], [1.732, 7.627, 23.349], [1.73, 4.126, 23.356], [8.24, 4.131, 21.751], [9.376, 9.409, 20.037], [5.417, 5.929, 18.487], [8.24, 0.635, 21.751], [6.981, 0.632, 23.333], [6.848, 5.891, 19.924], [2.813, 0.632, 19.644], [8.271, 9.382, 23.7], [2.836, 4.127, 19.636], [1.634, 2.407, 19.849], [7.92, 0.602, 19.552], [2.988, 4.119, 21.772], [0.581, 9.379, 23.777], [4.397, 9.378, 22.242], [2.658, 1.419, 14.49], [1.732, 0.627, 23.351], [4.161, 4.376, 18.141], [0.268, 7.632, 21.955], [7.969, 4.115, 19.653], [5.832, 9.381, 23.763], [8.272, 5.885, 23.703], [9.337, 0.696, 18.02], [8.242, 7.629, 21.748], [1.361, 7.686, 18.048], [4.13, 7.541, 18.155], [5.51, 0.631, 21.948], [0.178, 2.365, 18.459], [2.753, 7.641, 19.645], [8.046, 10.067, 14.947], [8.435, 7.825, 15.904], [1.404, 1.684, 12.536], [6.655, 0.361, 17.91], [3.933, 0.328, 17.92], [3.373, 3.762, 15.5], [1.405, 0.625, 18.06], [8.384, 4.301, 16.232], [10.358, 5.616, 16.284], [9.401, 2.344, 20.099], [1.442, 4.153, 17.978], [5.062, 8.57, 13.929], [7.588, 5.992, 15.38], [6.757, 1.119, 14.205], [1.346, 4.122, 15.854], [4.358, 2.858, 13.144], [2.666, 10.06, 16.022], [6.825, 4.432, 17.798], [1.738, 4.009, 12.84], [5.412, 2.371, 17.777]]}, "structure_after_r2SCAN": {"cell_angstrom": [10.5, 10.5, 29.0], "elements": "O O O O O Si Si O Si Si Si O Si Si O O O Si O Si Si O O Si Si Si O O O O O Si O O O O O O O O Si O O O Si O O O O O O O O Si O O O Si Si O Si Si Si O Si O Si O O O O O Hf O O O Hf O Hf O O O O O O O Hf O O O Hf Hf O O O O Hf O O O O O O Hf Hf O Hf O Hf O O Hf O O Hf Hf O O Hf O Hf O Hf O Hf O Hf O O Hf O Hf O O Hf O O O O O O O Hf Hf O La La O O O O Lu O O O Lu O Lu Lu O La O O La", "tags": "10101100000011110010110100110001001100111010000101011100101101001011011021122222121211221221222121211111111222211122211221121112221212122121121111111111111111111111", "positions_angstrom": [[9.563, 7.787, 10.178], [6.463, 9.793, 5.22], [8.28, 6.486, 12.047], [7.145, 3.904, 5.601], [6.486, 4.602, 12.399], [9.398, 0.887, 9.008], [5.062, 9.721, 6.058], [4.737, 3.018, 6.144], [2.286, 0.317, 6.138], [1.471, 7.931, 7.407], [6.609, 5.971, 8.494], [3.157, 4.156, 7.874], [1.742, 5.522, 11.82], [9.442, 6.362, 10.964], [1.313, 8.211, 8.995], [5.216, 9.702, 15.474], [5.326, 6.929, 8.119], [5.747, 4.28, 6.336], [2.682, 6.725, 12.365], [3.699, 2.698, 7.334], [0.34, 8.792, 10.14], [5.319, 3.213, 10.535], [3.79, 0.089, 5.502], [5.783, 3.169, 12.11], [8.681, 3.822, 6.169], [6.807, 9.943, 8.488], [10.261, 10.305, 9.882], [3.814, 8.778, 11.072], [4.597, 8.189, 5.949], [6.177, 4.528, 7.887], [0.676, 4.201, 8.513], [4.197, 2.166, 10.088], [8.748, 3.639, 7.789], [8.982, 10.395, 5.281], [0.307, 6.261, 11.762], [6.727, 5.967, 10.081], [1.889, 9.407, 6.85], [8.011, 6.479, 7.773], [9.764, 2.325, 9.751], [7.795, 0.677, 8.981], [2.172, 4.133, 9.173], [4.516, 2.015, 8.553], [4.684, 1.948, 15.053], [9.978, 0.842, 7.497], [9.97, 1.032, 5.882], [5.452, 10.163, 7.598], [8.366, 7.775, 5.458], [2.603, 2.758, 10.041], [2.732, 6.909, 7.155], [1.236, 8.928, 11.511], [0.962, 0.732, 5.274], [3.038, 8.92, 13.587], [4.256, 0.744, 10.834], [2.664, 8.34, 12.12], [9.45, 2.54, 5.522], [2.49, 1.681, 7.012], [5.685, 7.136, 12.308], [7.912, 9.303, 5.799], [5.07, 9.818, 11.123], [6.166, 9.469, 9.928], [9.066, 6.73, 6.513], [6.706, 6.07, 11.728], [4.341, 6.862, 6.809], [4.889, 5.607, 5.904], [3.671, 2.891, 14.224], [9.337, 5.275, 5.831], [9.702, 3.821, 9.06], [5.645, 9.857, 12.636], [0.046, 7.358, 6.843], [2.27, 5.281, 10.282], [9.282, 4.992, 10.076], [7.828, 9.237, 7.433], [9.767, 9.77, 21.645], [0.245, 10.031, 15.707], [1.747, 6.249, 19.204], [0.379, 1.02, 21.366], [7.098, 8.02, 22.736], [5.947, 2.77, 23.175], [4.507, 2.768, 21.656], [3.139, 9.762, 23.118], [9.998, 1.345, 13.355], [0.694, 6.27, 23.181], [9.526, 6.318, 19.445], [5.947, 6.273, 23.175], [7.732, 2.43, 15.309], [7.025, 2.774, 19.101], [7.099, 4.521, 22.741], [3.137, 6.265, 23.129], [1.732, 9.79, 19.268], [0.38, 4.518, 21.369], [9.764, 2.77, 21.648], [0.27, 9.772, 17.82], [3.102, 1.018, 21.17], [5.627, 4.518, 21.36], [3.138, 2.761, 23.134], [6.758, 7.966, 17.423], [9.765, 6.27, 21.644], [4.194, 2.728, 19.427], [0.695, 2.768, 23.185], [9.421, 4.512, 17.593], [6.69, 1.974, 12.545], [4.278, 9.705, 19.483], [-0.061, 2.932, 15.701], [5.54, 9.663, 17.734], [0.28, 6.314, 17.779], [9.435, 8.039, 17.469], [9.401, 1.117, 15.265], [5.628, 8.016, 21.35], [4.51, 6.266, 21.655], [3.104, 8.006, 21.17], [8.386, 2.774, 23.113], [8.086, 8.017, 19.052], [6.95, 9.704, 19.307], [4.263, 6.322, 19.557], [1.847, 8.015, 22.755], [1.845, 4.515, 22.761], [8.355, 4.52, 21.156], [9.484, 9.775, 19.442], [5.514, 6.316, 17.925], [8.354, 1.024, 21.156], [7.096, 1.021, 22.739], [6.951, 6.261, 19.374], [2.871, 1.045, 19.084], [8.386, 9.771, 23.106], [2.906, 4.522, 19.034], [1.709, 2.822, 19.258], [8.016, 0.982, 19.0], [3.102, 4.508, 21.177], [0.696, 9.768, 23.182], [4.512, 9.766, 21.647], [2.345, 1.909, 14.102], [1.847, 1.016, 22.757], [4.216, 4.775, 17.556], [0.383, 8.021, 21.361], [8.048, 4.504, 19.09], [5.947, 9.77, 23.169], [8.387, 6.274, 23.108], [9.426, 1.07, 17.471], [8.357, 8.018, 21.154], [1.448, 8.062, 17.455], [4.196, 7.927, 17.483], [5.625, 1.02, 21.354], [0.244, 2.783, 17.865], [2.865, 8.031, 19.035], [8.107, 10.146, 14.746], [8.913, 7.97, 15.127], [1.054, 1.844, 12.153], [6.734, 0.754, 17.376], [4.023, 0.675, 17.443], [3.342, 4.263, 14.948], [1.482, 1.063, 17.467], [8.301, 4.537, 15.678], [10.399, 6.032, 15.622], [9.514, 2.76, 19.502], [1.474, 4.518, 17.346], [5.099, 8.232, 13.98], [7.449, 6.35, 14.944], [6.441, 0.821, 14.305], [1.254, 4.46, 15.143], [4.257, 3.091, 12.725], [2.765, 10.524, 15.562], [6.861, 4.776, 17.272], [1.482, 4.218, 12.709], [5.485, 2.759, 17.292]]}, "run_times": ["melt and quench of 2 cells with the learned potential PET-MAD, 64 runs (164 atoms): 2,017 to 5,329 s each on 4 vCPUs (AMD EPYC, Intel Xeon).", "r²SCAN relaxation, 128 runs (164 atoms): 129 to 757 s each on 16 vCPUs (AMD EPYC, Intel Xeon).", "HSE06 single point, 4 runs (164 atoms): 446 to 732 s each on 16 vCPUs (AMD EPYC, Intel Xeon)."]}